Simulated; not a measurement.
{"formula": "C12H17NO3", "space_group": "P-1", "property": "spin–orbit splittings at the band edges", "method": {"name": "r²SCAN with spin–orbit coupling", "program": "dft", "known_error": "In our tests on 11 semiconductors with no atom heavier than tellurium, r²SCAN's split-off energies were typically 5% under the measured ones (in Carrier and Wei, arXiv:cond-mat/0403409), while its gaps are usually too narrow, and its spin splittings have had only one test against measurement (Sakano et al., arXiv:1205.3005)."}, "notes": ["The bands, and so the gap, were made self-consistent with spin–orbit coupling, with no atom moved.", "The crystal has an inversion, which with time reversal keeps every level twofold, so no band's spins are split.", "Coordinates of k are in the reciprocal axes of the conventional cell.", "The remaining notes are on the crystal's structure and ground state.", "In a crystal of molecules, the gap in r²SCAN+rVV10 was typically 35 to 45% narrower than by G₀W₀ in our tests."], "structure": {"cell": {"a": 6.949, "b": 7.587, "c": 10.309, "alpha": 79.31, "beta": 80.2, "gamma": 80.43}, "sites": [["C", "2i", 0.0079, 0.2497, 0.4327], ["C", "2i", 0.04, 0.6905, 0.7983], ["C", "2i", 0.0735, 0.9755, 0.1788], ["C", "2i", 0.0659, 0.4576, 0.2302], ["C", "2i", 0.1462, 0.7542, 0.6584], ["C", "2i", 0.1341, 0.1632, 0.1629], ["C", "2i", 0.1785, 0.3296, 0.3358], ["C", "2i", 0.2409, 0.2185, 0.0216], ["C", "2i", 0.2884, 0.1802, 0.255], ["C", "2i", 0.3109, 0.4041, 0.408], ["C", "2i", 0.3824, 0.008, 0.3323], ["C", "2i", 0.4335, 0.272, 0.0366], ["H", "2i", 0.0359, 0.4357, 0.7261], ["H", "2i", 0.0243, 0.9199, 0.2821], ["H", "2i", 0.0491, 0.0156, 0.8769], ["H", "2i", 0.0496, 0.6618, 0.4934], ["H", "2i", 0.0588, 0.1181, 0.4877], ["H", "2i", 0.1384, 0.6512, 0.8741], ["H", "2i", 0.1615, 0.5194, 0.1445], ["H", "2i", 0.1588, 0.3314, 0.9622], ["H", "2i", 0.194, 0.8794, 0.1395], ["H", "2i", 0.1942, 0.8863, 0.6484], ["H", "2i", 0.2774, 0.658, 0.6361], ["H", "2i", 0.2739, 0.1073, 0.9636], ["H", "2i", 0.2745, 0.9324, 0.3987], ["H", "2i", 0.3949, 0.589, 0.2443], ["H", "2i", 0.4649, 0.9198, 0.2632], ["H", "2i", 0.4849, 0.0382, 0.3915], ["H", "2i", 0.4935, 0.5939, 0.3894], ["O", "2i", 0.3329, 0.3342, 0.5244], ["O", "2i", 0.4373, 0.6795, 0.0512], ["O", "2i", 0.4533, 0.2558, 0.1647], ["N", "2i", 0.3974, 0.5463, 0.3432]], "relaxed_in": "r²SCAN+rVV10", "starting_structure": "a measured one from the Crystallography Open Database"}, "values": {"r²SCAN_gap_without_the_coupling_eV": 4.79, "r²SCAN_gap_with_the_coupling_eV": 4.79, "valence_top_at": "Γ", "conduction_bottom_at": "near k = (0.25, −0.33, 0.29)", "valence_spin_splitting_meV": 0, "valence_spin_splitting_coefficient_α_eV_Å": 0, "conduction_spin_splitting_meV": 0, "conduction_spin_splitting_coefficient_α_eV_Å": 0}, "ground_state": {"method": "r²SCAN+rVV10", "program": "dft", "energy_above_hull_meV_per_atom": 114, "magnetic_order": "none"}, "notes_on_the_results": {"notes": ["Without the coupling, neither edge is a threefold level that lies clear of the other bands, so no split-off energy is given.", "The remaining notes are on the crystal's structure and ground state.", "Its volume ends 6% smaller than in the measured structure from which it began. The calculation leaves out thermal and zero-point expansion."]}, "run_times": {"this_property": ["r²SCAN single point, 2 runs (66 atoms): 5 s (18 k-points) and 32 s (90 k-points) on 16 vCPUs (Intel Xeon).", "r²SCAN single point with band energies, 2 runs (66 atoms, 18 k-points): 18 s (bands at 31 k-points) and 31 s (bands at 81 k-points) on 16 vCPUs (Intel Xeon).", "r²SCAN+SOC single point with band energies (66 atoms, 18 k-points, with a search for the band edges over many further k-points): 25 s on 16 vCPUs (Intel Xeon).", "Together these used 30 vCPU-minutes."]}}